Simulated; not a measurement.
{"step": "Ti(CH3)Cl3* → TiCl3* + CH3*", "covered_by": "Ti*, 25 in the cell, or 17.9 a nm²", "face": "Al₃Ti(110)", "about": "Part of a network of reactions for the thermal atomic layer deposition of Al3Ti on itself. The slab was cut from the crystal at rev-vdW-DF2's lattice (a = 3.833, c = 8.610 Å), and is 8.1 Å thick, with its lowest 57% of atoms held and Al outermost. In rev-vdW-DF2 it had the lowest surface energy of 23 endings of 9 low-index faces that aren't polar, each in its smallest cell, at chemical potentials midway between those of the film's equilibria with its two neighbouring solids. In rev-vdW-DF2's tests of this slab with Cl, CO and an adatom, a finer k-mesh than the energies' moved an energy of adsorption by up to 0.03 eV (1.9%), a wider cell (where the site was the same) by 0.007 eV (0.5%), and more held layers by 0.07 eV (4.5%), where the percentages are of those energies' mean size.", "method": "Plane-wave PAW DFT in our DFT code. rev-vdW-DF2 made the structures and vibrations, from starts that learned potentials proposed, and r²SCAN+rVV10, optB88-vdW and RPBE are single points on those structures. optB88-vdW is close kin to rev-vdW-DF2, so their agreement shows little. RPBE has no dispersion, so it binds large fragments too weakly, to the slab and to each other. A star marks what is adsorbed. Energies are electronic, with no zero-point energy unless they say so. PET-MAD ran with D3 dispersion. The slab is Al66Ti18, with its lowest 48 atoms held, in a cell of 1.40 nm² by 27.5 Å, with a dipole correction. Its k-mesh is 2×2 shifted for structures and 3×3 shifted for energies, which are extrapolated from a Gaussian smearing of 0.2 eV. Each energy had a search for lower electronic states. rev-vdW-DF2's also tested for a magnet, and the other methods have spin only where it found one. But r²SCAN+rVV10, which favours magnets, was tried with spin on this layer in any case. In a bond or a structure the slab's atoms are marked (s) and the layer's (l), and z is from the slab's highest atom under the layer alone. Atoms count as bonded within 1.22 times the sum of their covalent radii plus 0.1 Å, and hollows of different stacking aren't told apart. Wavenumbers are with the slab held still, so by the reduced mass the stretch of a bond to one of its atoms is too low, by up to about half where that atom is much the lighter. The layer is held still too, so the stretch of a heavy atom's bond to one of its light atoms can be several times too low. The layer serves as the surface. Its atoms stay near their places in the lowest arrangement found in which all touch the slab, and none of the slab's moves by over about 1.8 Å. Each energy is taken against that layer alone. Whatever the equation names is added to the whole layer. Whether such a layer would form, or last at a process's temperature, isn't tested here. Each reactant and product is at its lowest found, in a cell of its own with the whole layer.", "the_layer_alone_in_rev-vdW-DF2": {"copies_by_their_bonds": {"Ti to 1 Al": 11, "Ti to 4 Al and 1 Ti": 6, "Ti to 5 Al": 6, "Ti to 2 Al": 2}, "contacts_of_bonding_length_between_copies": {"Ti–Ti": 77}, "it_rebuilds_the_face": "It moves atoms of the slab by up to about 1.1 Å."}, "search": "The learned potential PET-MAD began 18 scans and 40 guesses with the bonds half made, and refined the lowest. DFT tried 2 of its lowest paths, and a lower one may exist. Moves between sites are taken to be faster than the step.", "known_errors": ["Against 15 barriers of small molecules on Ru, Rh, Ir and NiAl, derived from measurements (three are those of functionals that match molecular beams, one of them RPBE), the mean absolute error was 0.41 eV (46% of the mean size) in rev-vdW-DF2, 0.50 (55%) in r²SCAN+rVV10, 0.35 (39%) in optB88-vdW and 0.16 (18%) in RPBE. On average rev-vdW-DF2 put the 7 from the gas 0.56 eV (77%) too low, the 5 splittings on the surface 0.29 eV (31%) too low and the 3 recombinations 0.28 eV (22%) too high. In rev-vdW-DF2, 29 differences between them of over 0.2 eV (0.87 on average) were 58% off, and 86% had the right sign. So rev-vdW-DF2 missed our pass mark (0.2 eV and 25%, with differences under 50% off and 85% right in sign). RPBE met it. Trends between faces are barely tested. No measured case had a halogen, a precursor or a large ligand, or was on Mo or a silicide.", "In all 26 whole reactions that were checked against tabulated enthalpies (of metal halides, carbonyls and RuO₄), all four methods put the way from the gaseous precursor to the film too far uphill, by a mean 1.6 to 1.9 eV a molecule (47% to 57% of the mean size). Their spread doesn't show this error, and how it's shared among the steps is unknown.", "That check is of clean faces. Among spectators only two values were checked, water's binding among O on Ru and CO's barrier to burning among O on Rh (with 0.44 of a layer, against the measured 0.5), and the mean absolute error was 0.18 eV (20% of the mean size) in rev-vdW-DF2, 0.33 (37%) in r²SCAN+rVV10, 0.18 (21%) in optB88-vdW and 0.27 (30%) in RPBE. These are too few for a pass.", "A lower arrangement may exist. A fragment that is no step's reactant has seldom had such a start.", "Of 161 random states and tops on covered faces, a search twice as long from another seed found one lower by over 0.1 eV for 29 (18%), by 1.12 eV at most, and only a higher one for 25. It found one for 1 of the 2 that had none.", "In 14 random cases with no spin in the narrower cells, VASP's r²SCAN+rVV10 gave the saddles' heights over their two ends within 0.008 eV of this program's on average (1.0% of their mean size), and 0.04 eV at worst."], "outcome": "The top is a saddle that was converged on DFT's forces, with a negative curvature along its mode. DFT relaxations from its two sides gave the structures before and after it. Those could stop at 0.05 eV/Å, so either may be a shelf and no true minimum.", "top_above_the_reactants_eV": {"covered": {"rev-vdW-DF2": 0.31, "RPBE": 0.2}, "clean": {"rev-vdW-DF2": 0.63, "r²SCAN+rVV10": 0.59, "optB88-vdW": 0.64, "RPBE": 0.53}}, "top_above_the_free_molecule_eV": {"covered": {"rev-vdW-DF2": -6.08, "r²SCAN+rVV10": -6.49, "optB88-vdW": -6.08, "RPBE": -4.44, "range": "2.05 eV, 36% of their mean size (0.41 eV without RPBE)", "signs": "agree"}, "clean": {"rev-vdW-DF2": -1.61, "r²SCAN+rVV10": -1.74, "optB88-vdW": -1.61, "RPBE": -0.39}}, "rise_of_the_top_from_the_clean_face_eV": {"rev-vdW-DF2": -4.46, "r²SCAN+rVV10": -4.74, "optB88-vdW": -4.46, "RPBE": -4.05, "range": "0.69 eV, 16% of their mean size (0.28 eV without RPBE)", "signs": "agree"}, "rates": {"about": "By transition-state theory, at kT/h over the highest in free energy of the top and the two sides, with no tunnelling, diffusion or count of equivalent paths. Where two fragments meet, a constant is per site, and is to be multiplied by both coverages. The adsorbate's atoms vibrate harmonically on a rigid slab, with imaginary modes and those under 50 cm⁻¹ raised to that, which understates the entropy of what is loosely bound. They leave out the layer's own vibrations and the entropy of its arrangements. The products apart have no energy here, so no rise to them is counted.", "°C": [200, 300, 400], "forward": {"rev-vdW-DF2_zero_point_change_to_the_top_eV": -0.05, "rev-vdW-DF2_prefactor_over_the_top_at_300_°C_per_s": "1.6e+13", "log10_rate_constant_per_s": {"rev-vdW-DF2": [10.3, 10.9, 11.3], "r²SCAN+rVV10": [10.7, 11.2, 11.5], "optB88-vdW": [10.7, 11.2, 11.5], "RPBE": [11.5, 11.8, 12.1], "range": [1.2, 0.9, 0.8], "range_without_RPBE": [0.4, 0.3, 0.2]}}, "from_the_gas": {"about": "Of an ideal gas that is trapped at every collision, and then either leaves or takes this step, on 15 sites a nm².", "collisions_per_site_and_s_at_10_Pa": [6200.0, 5600.0, 5200.0], "log10_chance_per_collision": {"rev-vdW-DF2": [0.0, 0.0, 0.0], "r²SCAN+rVV10": [0.0, 0.0, 0.0], "optB88-vdW": [0.0, 0.0, 0.0], "RPBE": [0.0, 0.0, 0.0], "range": [0.0, 0.0, 0.0], "range_without_RPBE": [0.0, 0.0, 0.0]}}}, "in_rev-vdW-DF2": {"apart": {"Ti(CH3)Cl3*": "Ti to 7 Ti; C to 2 Ti; Cl to 2 Ti (×2); Cl to 1 Ti", "CH3*": "C to 3 Ti"}, "along_the_path": {"before": {"eV_against_the_top_on_the_structures_mesh": -0.14, "parting_Ti1–C2_Å": 2.46, "bonded": "Ti to 7 Ti; C to 2 Ti; H to 1 Ti; Cl to 2 Ti (×3)"}, "top": {"eV_against_the_top_on_the_structures_mesh": 0.0, "parting_Ti1–C2_Å": 3.39, "bonded": "Ti to 7 Ti; C to 2 Ti; Cl to 2 Ti (×3)"}, "after": {"eV_against_the_top_on_the_structures_mesh": -0.15, "parting_Ti1–C2_Å": 3.89, "bonded": "Ti to 7 Ti; C to 3 Ti; H to 1 Ti; Cl to 2 Ti (×3)"}}, "at_the_top": {"bonds_to_the_slab_Å": {"Ti1–Ti(l)": [2.61, 2.7, 2.75, 2.8, 3.25, 3.27, 3.3], "C2–Ti(l)": [2.26, 2.38], "Cl6–Ti(l)": [2.39, 2.77], "Cl7–Ti(l)": [2.39, 2.61], "Cl8–Ti(l)": [2.45, 2.61]}, "own_bonds_Å": {"C2–H3": 1.13, "C2–H4": 1.11, "C2–H5": 1.11, "Ti1–Cl6": 2.57, "Ti1–Cl7": 2.66, "Ti1–Cl8": 2.56}, "bader_charge_e": -2.22, "bader_charges_e": {"Ti1": 0.64, "C2": -0.58, "H3": -0.09, "H4": 0.01, "H5": -0.01, "Cl6": -0.73, "Cl7": -0.72, "Cl8": -0.74}, "work_function_eV": {"the_layer_alone": 3.64, "with_it": 3.97}, "moment_of_the_cell_μB": 0.35, "wavenumbers_cm-1": "34 57 91 102 121 136 153 164 190 197 206 232 246 249 256 338 454 514 1157 1335 1394 2655 2866 2926", "structure_Å": "Ti1 0.00 0.00 2.81; C2 1.71 2.76 3.81; H3 2.74 3.20 3.87; H4 1.71 1.98 4.60; H5 1.03 3.56 4.19; Cl6 1.71 -1.42 4.10; Cl7 -1.43 -1.89 4.01; Cl8 -1.36 1.78 4.06; Ti(l) 2.69 -1.58 1.92; Ti(l) -2.47 -1.90 1.85; Ti(l) -2.60 1.85 1.95; Ti(l) -1.27 0.09 0.44; Ti(l) 1.32 0.18 0.41; Ti(l) 0.19 -2.48 2.04; Ti(l) 0.07 2.70 2.09; Ti(l) 2.60 2.09 1.85"}}, "doubts": ["Some of these results are doubtful; see the notes after them."], "notes_on_the_results": {"doubts": ["Ti(CH3)Cl3* moves distant atoms of the slab or the layer by up to 0.98 Å, so its energy may include a change of the face itself.", "Ti(CH3)Cl3* had the program's warning on its electronic state: changed order, unconfirmed state.", "On PET-MAD 94 of 112 starts of Ti(CH3)Cl3* broke up, so it may split as it lands. Its state is only the lowest that stayed whole.", "CH3* had the program's warning on its electronic state: changed order, unconfirmed state.", "On a rigid slab the saddle has no imaginary mode, so its lowest one is left out of the rates.", "The top moves an atom of the slab or the layer by 0.8 Å, so it doesn't simply lie on the face as that was cut.", "The top has a moment in r²SCAN+rVV10 that differs from rev-vdW-DF2's by over 2 μB, so that energy may include the slab's own magnetism.", "The layer alone had the program's warning on its electronic state: changed order.", "The clean face's top had the program's warning on its electronic state: unconfirmed state."]}, "run_times": ["a search for a fragment's layers with the learned potential PET-MAD (114 atoms): 2,484 s on 16 vCPUs (AMD EPYC).", "anneals by molecular dynamics, and relaxations with a learned potential, and not DFT (109 atoms): 107 s on one shared H100.", "relaxations with a learned potential, and not DFT (109 atoms): 1 s on one shared H100.", "rev-vdW-DF2 relaxation of a slab in our DFT code, 3 runs (109 atoms): 229 to 333 s each on 16 vCPUs (AMD EPYC, Intel Xeon).", "rev-vdW-DF2 single point on a slab in our DFT code, with a search for lower electronic states, 3 runs (109 atoms): 36 to 718 s each on 16 vCPUs (AMD EPYC, Intel Xeon).", "a search for a fragment's poses with the learned potential PET-MAD (117 atoms): 2,188 s on 16 vCPUs (Intel Xeon).", "a search for a step's saddles with the learned potential PET-MAD (117 atoms): 1,759 s on 16 vCPUs (AMD EPYC).", "rev-vdW-DF2 search for a saddle and its ends in our DFT code, with the learned potential PET-MAD choosing the steps (117 atoms): 6,404 s on 16 vCPUs (AMD EPYC).", "r²SCAN+rVV10 single point on a slab in our DFT code, with a search for lower electronic states (109 atoms): 441 s on 16 vCPUs (Intel Xeon).", "optB88-vdW single point on a slab in our DFT code, with a search for lower electronic states (109 atoms): 60 s on 16 vCPUs (AMD EPYC).", "RPBE single point on a slab in our DFT code, with a search for lower electronic states (109 atoms): 184 s on 16 vCPUs (Intel Xeon).", "r²SCAN+rVV10 single point on a slab in our DFT code, with a search for lower electronic states, 2 runs (109 to 117 atoms): 2,015 to 5,804 s each on 32 vCPUs (AMD EPYC, Intel Xeon).", "rev-vdW-DF2 single point on a slab in our DFT code, with a search for lower electronic states (117 atoms): 539 s on 32 vCPUs (Intel Xeon).", "optB88-vdW single point on a slab in our DFT code, with a search for lower electronic states (117 atoms): 307 s on 32 vCPUs (AMD EPYC).", "RPBE single point on a slab in our DFT code, with a search for lower electronic states (117 atoms): 370 s on 32 vCPUs (Intel Xeon).", "rev-vdW-DF2 force constants of an adsorbate by finite differences in our DFT code, 2 runs (117 atoms): 1,765 to 1,886 s each on 16 vCPUs (Intel Xeon)."]}